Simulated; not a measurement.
{"material": "amorphous Si₅₂Na₃₁Ti₁₇ oxide", "family": "silicate glasses and oxynitrides", "design": {"base": "Si", "second": "Ti", "second_percent": 17, "third": "Na", "third_percent": 31, "fourth": null, "fourth_percent": 0, "nitrogen": 0}, "nominal_atomic_percent": {"Na": 12.23, "O": 60.55, "Si": 20.51, "Ti": 6.71}, "method": "One cell of this glass, which learned potentials quenched from the melt and DFT then relaxed. One cell's values scatter about the glass's. Springs kept the hot anions from pairing. So fast a quench leaves more disorder than a real glass has, and the composition may really crystallise or unmix. VASP then calculated the cells in r²SCAN+rVV10 at one k-point, without spin. A cell counts as relaxed if no force is over 0.15 eV/Å. A learned potential proposes how the ions follow a strain or a field, and directions in which it slides are pinned. That can leave one cell's modulus a fifth too high. The moduli are Voigt's averages, an upper bound. Neighbours are counted within 1.32 times the cation's usual distance to its three nearest anions, and their means are over the cations. The mean bond length averages each kind of bond's median. The formation energy is from the elements' crystals and molecules, whose runs had their own cutoff and k-meshes, with no correction. The electrons' responses are plain r²SCAN's. The spectrum is of independent electrons on a finer mesh, with the empty bands raised by HSE06's shift. Tauc's line is fitted where α is 30,000 to 200,000 per cm, and no gap is given where it ends well below the cells' lowest transitions. The index is at 633 nm, from ε∞ in a finite field, with that spectrum's dispersion.", "check_against_measurements": {"summary": "Against measurements on dense films and bulk glasses of oxides and oxynitrides, this method's mean error, and its root-mean-square error in a change, were: density 1% low and 5% (45 cases); Young's modulus 18% low and 21% (29 cases); index 1% high and 3% (34 cases); dielectric constant κ 3% low and 37% (76 cases); Tauc gap 13% low and 23% (31 cases, and 1 with no value). Over amorphous materials of all sorts, they were 1% high and 2% for 50 bond lengths, and 1% high and 13% for 53 coordination numbers. No formation energy or thermal conductivity was compared.", "properties": {"density": {"bar": "met", "least_change_taken_as_resolved": "12%"}, "Young's modulus": {"bar": "missed, with an error in a change of 21% (23% among films), against a bar of 11% and 64% for predicting no change", "least_change_taken_as_resolved": "26%"}, "refractive index": {"bar": "missed, with an error in a change of 4.1% among films, against a bar of 3.5% and 19% for predicting no change", "least_change_taken_as_resolved": "7%"}, "dielectric constant κ": {"bar": "missed, with an error in a change of 37% (45% among films), against a bar of 15% and 90% for predicting no change", "least_change_taken_as_resolved": "57%"}, "Tauc gap": {"bar": "missed, with an error in a change of 23%, against a bar of 9% and 39% for predicting no change", "least_change_taken_as_resolved": "26%"}, "mean bond length": {"bar": "missed, with an error in a change of 2.7% among films, against a bar of 2% and 22% for predicting no change", "least_change_taken_as_resolved": "4%"}, "mean coordination number": {"bar": "missed, with an error in a change of 13% (15% among films), against a bar of 10% and 69% for predicting no change", "least_change_taken_as_resolved": "17%"}}}, "atoms_in_the_cell": {"Na": 12, "O": 60, "Si": 20, "Ti": 7}, "density_g_per_cm3": 2.603, "youngs_modulus_gpa": 51.935, "mean_coordination": 4.641, "mean_bond_length_angstrom": 1.961, "formation_energy_ev_per_atom": -2.89, "static_dielectric_constant": 7.358, "refractive_index": 1.628, "tauc_gap_ev": 4.433, "bulk_modulus_gpa": 35.722, "shear_modulus_gpa": 20.647, "electronic_dielectric_constant": 2.587, "hse06_gap_between_levels_at_gamma_ev": 4.219, "failures": [], "structure_from_the_learned_potential": {"cubic_cell_side_angstrom": 11.172, "positions_angstrom": {"Na": [[4.782, 2.903, 6.547], [4.871, 3.254, 10.059], [1.648, 10.579, 1.612], [4.716, 0.698, 2.465], [10.947, 9.696, 6.72], [5.508, 9.75, 10.892], [7.402, 10.935, 5.166], [1.673, 4.248, 8.374], [8.5, 7.195, 7.347], [5.318, 4.065, 2.503], [9.013, 4.527, 4.622], [10.652, 2.384, 1.221]], "O": [[5.939, 4.477, 8.201], [7.687, 3.328, 2.516], [8.973, 3.919, 0.311], [1.093, 0.655, 3.629], [3.421, 1.508, 7.599], [1.718, 1.522, 0.957], [9.374, 9.912, 4.128], [6.415, 7.729, 0.53], [9.345, 5.402, 2.44], [4.916, 0.225, 9.24], [4.962, 5.701, 10.68], [6.267, 5.731, 3.819], [10.168, 7.927, 2.621], [3.454, 7.297, 5.186], [7.687, 7.916, 3.483], [10.47, 10.967, 1.772], [3.968, 6.218, 7.656], [9.212, 2.84, 6.205], [8.545, 4.965, 7.934], [2.442, 8.491, 2.968], [9.113, 10.407, 10.581], [3.45, 7.609, 0.635], [2.236, 0.318, 9.843], [2.194, 5.815, 10.435], [3.027, 10.269, 7.642], [2.56, 2.956, 10.125], [10.112, 6.328, 5.827], [6.909, 5.454, 1.383], [8.27, 9.629, 1.724], [8.243, 1.05, 1.17], [9.025, 2.852, 9.059], [7.89, 5.935, 10.279], [3.283, 9.904, 4.987], [0.484, 5.953, 3.487], [1.07, 8.306, 5.248], [4.405, 4.898, 5.484], [6.116, 7.143, 9.015], [4.954, 7.912, 2.778], [0.043, 1.773, 10.19], [3.165, 1.449, 5.061], [0.673, 2.735, 5.18], [9.357, 9.026, 8.195], [3.964, 10.049, 1.432], [3.406, 5.043, 1.479], [2.374, 3.011, 3.181], [1.835, 5.52, 6.274], [10.488, 0.576, 5.646], [4.347, 2.55, 1.172], [9.718, 0.417, 8.396], [0.088, 6.506, 0.829], [6.666, 1.935, 7.882], [9.409, 1.681, 3.391], [0.105, 2.303, 7.663], [6.896, 4.004, 5.705], [6.29, 6.456, 6.477], [6.749, 1.011, 3.448], [7.275, 10.61, 8.687], [10.916, 5.113, 9.798], [0.911, 4.051, 0.844], [5.554, 11.139, 6.627]], "Si": [[3.508, 6.039, 0.237], [10.282, 1.839, 8.879], [8.907, 8.844, 2.996], [7.906, 1.707, 2.661], [2.555, 8.525, 4.596], [6.137, 0.429, 8.111], [6.01, 5.318, 5.325], [9.067, 10.815, 0.958], [3.727, 8.571, 1.921], [3.34, 0.322, 8.683], [1.841, 1.981, 4.269], [6.405, 6.568, 10.573], [5.586, 6.036, 7.942], [0.759, 5.323, 11.091], [8.878, 10.298, 8.962], [8.231, 4.554, 1.578], [3.369, 6.006, 6.15], [10.651, 6.415, 2.315], [1.67, 1.702, 10.538], [10.67, 2.114, 6.143]], "Ti": [[7.742, 3.486, 7.347], [2.733, 3.196, 1.365], [10.464, 0.251, 3.734], [3.717, 0.039, 6.177], [6.474, 7.064, 2.432], [0.508, 6.476, 5.249], [9.129, 4.697, 9.746]]}}, "structure_relaxed_by_dft": {"cubic_cell_side_angstrom": 11.081, "positions_angstrom": {"Na": [[4.762, 2.823, 6.451], [4.841, 3.206, 9.951], [1.601, 10.512, 1.599], [4.59, 0.762, 2.496], [10.955, 9.638, 6.741], [5.479, 9.684, 10.826], [7.104, 10.53, 4.958], [1.651, 4.17, 8.271], [8.467, 7.123, 7.208], [5.249, 4.045, 2.505], [8.925, 4.394, 4.517], [10.563, 2.375, 1.269]], "O": [[5.933, 4.427, 8.144], [7.576, 3.327, 2.488], [8.88, 3.851, 0.275], [1.104, 0.725, 3.573], [3.354, 1.45, 7.53], [1.721, 1.546, 0.989], [9.291, 9.865, 4.138], [6.365, 7.708, 0.576], [9.227, 5.393, 2.381], [4.862, 0.176, 9.167], [4.943, 5.652, 10.571], [6.224, 5.675, 3.758], [10.104, 7.873, 2.635], [3.391, 7.225, 5.136], [7.604, 7.892, 3.532], [10.384, 10.904, 1.787], [3.962, 6.191, 7.614], [9.168, 2.833, 6.17], [8.489, 4.942, 7.867], [2.363, 8.39, 2.903], [9.057, 10.301, 10.503], [3.47, 7.599, 0.592], [2.187, 0.287, 9.796], [2.199, 5.797, 10.32], [2.963, 10.124, 7.576], [2.531, 2.935, 10.02], [9.978, 6.179, 5.701], [6.801, 5.431, 1.267], [8.196, 9.546, 1.732], [8.153, 1.051, 1.168], [8.928, 2.822, 8.976], [7.955, 5.992, 10.233], [3.174, 9.827, 4.905], [0.502, 5.852, 3.415], [0.988, 8.197, 5.19], [4.37, 4.845, 5.445], [6.133, 7.081, 8.986], [4.897, 7.911, 2.811], [0.01, 1.748, 10.164], [3.197, 1.461, 5.002], [0.719, 2.784, 5.166], [9.334, 8.895, 8.132], [3.907, 10.026, 1.44], [3.383, 5.069, 1.484], [2.426, 3.068, 3.172], [1.808, 5.445, 6.267], [10.512, 0.589, 5.63], [4.334, 2.575, 1.118], [9.662, 0.388, 8.319], [0.066, 6.488, 0.774], [6.596, 1.885, 7.809], [9.311, 1.707, 3.398], [0.142, 2.309, 7.651], [6.854, 3.943, 5.637], [6.263, 6.408, 6.419], [6.644, 0.998, 3.435], [7.226, 10.469, 8.623], [10.874, 5.064, 9.647], [0.899, 4.047, 0.833], [5.489, 10.974, 6.563]], "Si": [[3.508, 6.024, 0.212], [10.19, 1.814, 8.83], [8.843, 8.785, 3.014], [7.807, 1.707, 2.659], [2.469, 8.428, 4.536], [6.088, 0.373, 8.038], [5.976, 5.262, 5.275], [8.992, 10.732, 0.959], [3.68, 8.538, 1.904], [3.28, 0.261, 8.626], [1.868, 2.025, 4.237], [6.417, 6.492, 10.566], [5.581, 5.998, 7.905], [0.764, 5.307, 10.961], [8.832, 10.169, 8.885], [8.129, 4.525, 1.516], [3.336, 5.948, 6.124], [10.564, 6.365, 2.274], [1.644, 1.689, 10.474], [10.633, 2.135, 6.123]], "Ti": [[7.684, 3.437, 7.304], [2.725, 3.22, 1.35], [10.389, 0.285, 3.745], [3.654, 0.015, 6.118], [6.402, 7.053, 2.436], [0.486, 6.348, 5.187], [9.081, 4.694, 9.641]]}}, "run_times": ["melt and quench on the learned potential PET-MAD-S 1.6 (with VASP's single points, to correct its pressure), 6 runs (96 to 99 atoms): 7,963 to 9,892 s each on 4 vCPUs (AMD EPYC).", "r²SCAN+rVV10 relaxation in VASP, 6 runs (96 to 99 atoms): 1,122 to 2,934 s each on 16 vCPUs (AMD EPYC).", "r²SCAN response to a field in VASP, 4 runs (99 atoms): 1,864 to 2,455 s each on 16 vCPUs (AMD EPYC).", "r²SCAN response to a field in VASP (again, by damped steps, as the Born charges had missed their sum rule), 3 runs (99 atoms): 1,581 to 2,019 s each on 16 vCPUs (AMD EPYC).", "r²SCAN+rVV10 force constants in VASP, 4 runs (99 atoms): 866 to 1,626 s each on 16 vCPUs (AMD EPYC).", "r²SCAN+rVV10 elastic constants in VASP, 6 runs (96 to 99 atoms): 1,762 to 2,289 s each on 16 vCPUs (AMD EPYC, Intel Xeon).", "HSE06 levels in VASP, 4 runs (99 atoms): 174 to 278 s each on 16 vCPUs (AMD EPYC).", "r²SCAN optical spectrum in VASP, 4 runs (99 atoms): 449 to 960 s each on 16 vCPUs (AMD EPYC, Intel Xeon)."]}